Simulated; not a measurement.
{"subject": "Diffusion of Os along the coincidence interface of Cu(111) with β-Si3N4(0001)", "series": ["Solutes and the host's own atoms diffusing along the coincidence interface of Cu(111) with β-Si3N4(0001), in which the moving element changes", "Diffusion of Os along interfaces of Cu (fcc), in which the liner or cap changes"], "method": "Plane-wave PAW r²SCAN, at a cutoff of 540 eV, with no spin–orbit coupling, zero-point energy, tunnelling or entropy. The periodic cell has 116 sites and one defect, 7.6 Å from its images. Its size is fixed, as are the atoms at its second interface, 14.0 Å away through the Cu and 11.9 Å on the other side. The perfect crystal's cell has 108 sites, and meshes that are about as dense. A learned potential proposed the defect's forms and the hops between them, some of several atoms at once, from 4.5 Å into the Cu, where heights are negative, to 1.0 Å beyond the interface. The guest wasn't tried on the sites of the Si3N4 or inside that, where it may lie lower. An optimiser of ours then relaxed on r²SCAN's forces the forms that might be lowest, and the forms and saddles of the lowest routes, aiming at 0.03 eV/Å, on 6 k-points and with a Gaussian smearing of 0.25 eV. It passed by those of the host's hops that the potential, corrected by the case's DFT results, put about 0.3 eV or more under their route's top. Hops in which atoms pass from site to site in a ring round the cell were left out. Each relaxed hop was traced from end to end, in steps that move no atom by more than about 1 Å, so a short one may have no points but its ends and its top. No frequencies were calculated. Each energy is a single point on 42 k-points, with a search for lower electronic states, extrapolated from a smearing of 0.15 eV. There the program solves a few k-points and interpolates to the rest, and the search's trials take a coarser mesh. The other methods are such single points on r²SCAN's deciding structures, on 42 k-points, scaled to their own volume of Cu: PBEsol (480 eV, lengths × 0.9964) and RPBE (480 eV, lengths × 1.0269). Lengths, charges and moments are r²SCAN's. A route is a chain of hops that carries Os on without end, at least partly along the named direction, and its migration barrier is its highest point over that defect's lowest form. A guest and its vacancy or extra atom travel together, within about half the cell's width, so routes on which they part are left out. Each activation energy counts from the lowest state in its own cell, so where the interface binds the mover it can have a higher one than the crystal and still carry more. An activation energy adds the cost of forming that defect from the lowest state of Os in the same cell, with the host's atoms taken from or given to the perfect crystal.", "known_errors": "In random cases without a gap, a second search, twice as hard and on another potential, changed the easiest direction's value by 0.03 eV on average (2% of the mean value), and by over 0.1 eV in 4 of 32, and the other direction's by 0.02 eV on average (1% of the mean value), and by over 0.1 eV in 3 of 32. In tests, mostly of metals' grain boundaries, a new search in a cell of about twice the area changed the easiest direction's value by 0.15 eV on average (8% of the mean value), and by over 0.1 eV in 7 of 12, and the other direction's by 0.13 eV on average (6% of the mean value), and by over 0.1 eV in 3 of 11. One ordered boundary or interface at 0 K isn't a real one, which is more disordered and has many routes.", "lab_check": "This sort missed its lab check, of activation energies along wires' interfaces. Differences between liners or caps were off by 0.39 eV, or 128% of their measured size. Real liners and caps are often amorphous, and ours are crystals.", "clean_interface": {"method": "r²SCAN", "surface_cells_of_wire_and_partner": [9, 1], "angle_between_their_shortest_lattice_vectors_deg": 0.0, "wire_strain_percent": 0, "partner_principal_strains_percent": [-0.3, -0.3], "wire_thickness_A": 14.0, "partner_thickness_A": 11.8, "wire_atoms_in_a_full_layer": 9, "wire_atoms_added_at_the_interface": -3, "wires_outer_layers": [{"atoms": 6, "spacing_from_the_partners_first_layer_A": 1.36}], "pairs_across_the_interface": {"Cu-N": {"shortest_A": 2.0, "within_2.44_A": {"pairs_per_nm2": 12.0, "mean_A": 2.01}}, "Cu-Si": {"shortest_A": 2.43, "within_2.92_A": {"pairs_per_nm2": 12.0, "mean_A": 2.51}}}, "work_of_parting_one_layer_within_the_wire_J_m2": 2.68, "found_by": "learned potentials' searches over translations and the number of the wire's atoms, with the lowest forms relaxed in r²SCAN. The orientation and termination were chosen, and the interface was kept sharp."}, "doubts": ["Some of these results are doubtful; see the notes after them."], "in_the_perfect_crystal": [{"defect": "Os on a site", "searched": {"PET-MAD": {"starts": 5, "forms": 1}, "r²SCAN": {"forms": 1}}, "forms": [{"form": "A", "Os": {"neighbours_A": {"Cu": [2.55, 2.55, 2.55, 2.56, 2.56, 2.56, 2.56, 2.56, 2.56, 2.56, 2.56, 2.56]}, "next_atom_beyond_those_A": 3.58, "Voronoi_volume_A3": 11.8, "from_the_nearest_Cu_site_A": 0.0, "Bader_charge_e": -0.43, "moment_muB": 0.0}, "over_the_lowest_form_eV": {"r²SCAN": 0.0}}], "lowest_form_over_the_lowest_state_of_Os_here_eV": {"r²SCAN": 0.0, "PBEsol": 0.0, "RPBE": 0.0}}, {"defect": "Os in place of Cu, with one Cu vacancy", "searched": {"PET-MAD": {"starts": 20, "forms": 6, "paths": 9}, "r²SCAN": {"forms": 5, "paths": 1}}, "forms": [{"form": "A", "Os": {"neighbours_A": {"Cu": [2.54, 2.55, 2.55, 2.55, 2.55, 2.55, 2.55, 2.55, 2.56, 2.56, 2.56, 2.56]}, "next_atom_beyond_those_A": 3.58, "Voronoi_volume_A3": 11.7, "from_the_nearest_Cu_site_A": 0.01, "Bader_charge_e": -0.44, "moment_muB": 0.0}, "emptiest_Cu_site_before_it_was_emptied": {"neighbours_A": {"Cu": [2.53, 2.53, 2.53, 2.53, 2.53, 2.53, 2.53, 2.53, 2.53, 2.53, 2.53, 2.53]}, "next_atom_beyond_those_A": 3.58, "Voronoi_volume_A3": 11.4}, "nearest_atom_to_that_site_now_A": 2.49, "Os_to_that_A": 3.57, "over_the_lowest_form_eV": {"r²SCAN": 0.0}}, {"form": "B", "Os": {"neighbours_A": {"Cu": [2.54, 2.55, 2.55, 2.55, 2.55, 2.56, 2.56, 2.56, 2.56, 2.56, 2.56, 2.56]}, "next_atom_beyond_those_A": 3.57, "Voronoi_volume_A3": 11.8, "from_the_nearest_Cu_site_A": 0.02, "Bader_charge_e": -0.42, "moment_muB": 0.0}, "emptiest_Cu_site_before_it_was_emptied": {"neighbours_A": {"Cu": [2.53, 2.53, 2.53, 2.53, 2.53, 2.53, 2.53, 2.53, 2.53, 2.53, 2.53, 2.53]}, "next_atom_beyond_those_A": 3.58, "Voronoi_volume_A3": 11.4}, "nearest_atom_to_that_site_now_A": 2.48, "Os_to_that_A": 4.36, "over_the_lowest_form_eV": {"r²SCAN": 0.01}}, {"form": "C", "Os": {"neighbours_A": {"Cu": [2.55, 2.55, 2.55, 2.56, 2.56, 2.56, 2.56, 2.56, 2.56, 2.56, 2.56, 2.56]}, "next_atom_beyond_those_A": 3.57, "Voronoi_volume_A3": 11.8, "from_the_nearest_Cu_site_A": 0.01, "Bader_charge_e": -0.43, "moment_muB": 0.0}, "emptiest_Cu_site_before_it_was_emptied": {"neighbours_A": {"Cu": [2.53, 2.53, 2.53, 2.53, 2.53, 2.53, 2.53, 2.53, 2.53, 2.53, 2.53, 2.53]}, "next_atom_beyond_those_A": 3.58, "Voronoi_volume_A3": 11.4}, "nearest_atom_to_that_site_now_A": 2.49, "Os_to_that_A": 5.65, "over_the_lowest_form_eV": {"r²SCAN": 0.07}}, {"form": "D", "Os": {"neighbours_A": {"Cu": [2.52, 2.52, 2.52, 2.52, 2.55, 2.55, 2.56, 2.57, 2.57, 2.57, 2.57]}, "next_atom_beyond_those_A": 3.52, "Voronoi_volume_A3": 12.6, "from_the_nearest_Cu_site_A": 0.05, "Bader_charge_e": -0.4, "moment_muB": 0.0}, "emptiest_Cu_site_before_it_was_emptied": {"neighbours_A": {"Cu": [2.53, 2.53, 2.53, 2.53, 2.53, 2.53, 2.53, 2.53, 2.53, 2.53, 2.53, 2.53]}, "next_atom_beyond_those_A": 3.58, "Voronoi_volume_A3": 11.4}, "nearest_atom_to_that_site_now_A": 2.48, "Os_to_that_A": 2.48, "over_the_lowest_form_eV": {"r²SCAN": 0.16}}], "lowest_form_over_the_lowest_state_of_Os_here_eV": {"r²SCAN": 1.12, "PBEsol": 1.22, "RPBE": 0.96}, "main_hops": [{"hop": 1, "between_forms": ["D", "D"], "atoms_that_move_A": [["Os", 2.43]], "Os_at_the_top": {"neighbours_A": {"Cu": [2.41, 2.41, 2.41, 2.41, 2.7, 2.71, 2.71, 2.71]}, "next_atom_beyond_those_A": 3.28, "Voronoi_volume_A3": 14.7, "Bader_charge_e": -0.3, "moment_muB": 0.0}, "top_over_its_two_ends_eV": {"r²SCAN": [1.42, 1.42]}, "top_over_the_lowest_form_eV": {"r²SCAN": 1.58}}], "lowest_route_in_any_direction": {"hops_in_a_repeat": 4, "repeat_A": 2.53, "highest_hop": 1, "migration_barrier_eV": {"r²SCAN": 1.58, "PBEsol": 1.56, "RPBE": 1.48}}}, {"defect": "Os as an interstitial, or on a site beside an interstitial Cu atom", "not_calculated": "The learned potential put this defect's forms, and any routes that it found, over 1 eV above another's."}], "at_the_interface": [{"defect": "Os on a site", "searched": {"PET-MAD": {"starts": 21, "forms": 5}, "r²SCAN": {"forms": 3}}, "forms": [{"form": "A", "Os": {"height_A": -0.72, "neighbours_A": {"N": [2.04]}, "next_atom_beyond_those_A": 2.45, "Voronoi_volume_A3": 12.5, "from_the_nearest_Cu_site_A": 0.14, "Bader_charge_e": -0.29, "moment_muB": 0.0}, "over_the_lowest_form_eV": {"r²SCAN": 0.0}}], "lowest_form_over_the_lowest_state_of_Os_here_eV": {"r²SCAN": 0.0, "PBEsol": 0.0, "RPBE": 0.0}}, {"defect": "Os in place of Cu, with one Cu vacancy", "searched": {"PET-MAD": {"starts": 102, "forms": 72, "paths": 223}, "r²SCAN": {"forms": 21, "paths": 16, "further_tops_looked_at": 4}}, "forms": [{"form": "A", "Os": {"height_A": -0.73, "neighbours_A": {"N": [2.04]}, "next_atom_beyond_those_A": 2.46, "Voronoi_volume_A3": 12.6, "from_the_nearest_Cu_site_A": 0.17, "Bader_charge_e": -0.22, "moment_muB": 0.0}, "emptiest_Cu_site_before_it_was_emptied": {"height_A": -0.68, "neighbours_A": {"N": [2.01]}, "next_atom_beyond_those_A": 2.46, "Voronoi_volume_A3": 12.8}, "nearest_atom_to_that_site_now_A": 2.1, "Os_to_that_A": 4.33, "over_the_lowest_form_eV": {"r²SCAN": 0.0}}, {"form": "B", "Os": {"height_A": -2.67, "neighbours_A": {"Cu": [2.49, 2.51, 2.52, 2.53, 2.54, 2.55, 2.55, 2.58, 2.58, 2.59]}, "next_atom_beyond_those_A": 3.34, "Voronoi_volume_A3": 13.4, "from_the_nearest_Cu_site_A": 0.13, "Bader_charge_e": -0.37, "moment_muB": 0.46}, "emptiest_Cu_site_before_it_was_emptied": {"height_A": -0.68, "neighbours_A": {"N": [2.01]}, "next_atom_beyond_those_A": 2.46, "Voronoi_volume_A3": 12.8}, "nearest_atom_to_that_site_now_A": 2.09, "Os_to_that_A": 4.33, "over_the_lowest_form_eV": {"r²SCAN": 0.96}}, {"form": "C", "Os": {"height_A": -2.66, "neighbours_A": {"Cu": [2.49, 2.5, 2.52, 2.54, 2.55, 2.55, 2.59, 2.61, 2.65]}, "next_atom_beyond_those_A": 3.25, "Voronoi_volume_A3": 15.0, "from_the_nearest_Cu_site_A": 0.21, "Bader_charge_e": -0.3, "moment_muB": 1.08}, "emptiest_Cu_site_before_it_was_emptied": {"height_A": -2.75, "neighbours_A": {"Cu": [2.49, 2.49, 2.51, 2.51, 2.51, 2.51, 2.51, 2.51, 2.52, 2.56]}, "next_atom_beyond_those_A": 3.47, "Voronoi_volume_A3": 13.0}, "nearest_atom_to_that_site_now_A": 2.36, "Os_to_that_A": 2.38, "over_the_lowest_form_eV": {"r²SCAN": 1.32}}], "lowest_form_over_the_lowest_state_of_Os_here_eV": {"r²SCAN": 0.7, "PBEsol": 0.79, "RPBE": 0.57}, "main_hops": [{"hop": 1, "between_forms": ["B", "C"], "atoms_that_move_A": [["Cu", 2.54], ["Os", 2.45]], "Os_at_the_top": {"height_A": -2.53, "neighbours_A": {"Cu": [2.44, 2.49, 2.56, 2.59, 2.63, 2.65, 2.81, 2.86, 2.95]}, "next_atom_beyond_those_A": 3.12, "Voronoi_volume_A3": 15.2, "Bader_charge_e": -0.24, "moment_muB": 1.16}, "top_over_its_two_ends_eV": {"r²SCAN": [0.99, 0.64]}, "top_over_the_lowest_form_eV": {"r²SCAN": 1.96}}], "lowest_route_along_[-101]": {"hops_in_a_repeat": 24, "repeat_A": {"[-101]": 7.59, "[1-21]": 0.0}, "highest_hop": 1, "migration_barrier_eV": {"r²SCAN": 1.96, "PBEsol": 1.9, "RPBE": 2.03}}, "lowest_route_along_[1-21]": {"hops_in_a_repeat": 24, "repeat_A": {"[-101]": 3.79, "[1-21]": 6.57}, "highest_hop": 1, "migration_barrier_eV": {"r²SCAN": 1.96, "PBEsol": 1.9, "RPBE": 2.03}}}, {"defect": "Os as an interstitial, or on a site beside an interstitial Cu atom", "searched": {"PET-MAD": {"starts": 179, "forms": 31, "paths": 375}, "r²SCAN": {"forms": 9, "paths": 10, "further_tops_looked_at": 15}}, "forms": [{"form": "A", "Os": {"height_A": -0.71, "neighbours_A": {"N": [2.05], "Si": [2.45, 2.83], "Cu": [2.47, 2.52, 2.55, 2.56, 2.56, 2.6, 2.65]}, "next_atom_beyond_those_A": 3.13, "Voronoi_volume_A3": 12.6, "from_the_nearest_Cu_site_A": 0.19, "Bader_charge_e": -0.26, "moment_muB": 0.0}, "Cu_atom_farthest_off_a_site": {"height_A": -1.23, "neighbours_A": {"N": [2.05], "Si": [2.22], "Cu": [2.25, 2.3, 2.51, 2.51, 2.63]}, "next_atom_beyond_those_A": 2.71, "Voronoi_volume_A3": 11.9, "from_the_nearest_Cu_site_A": 1.85}, "Os_to_that_A": 3.13, "host_atoms_well_off_their_sites": 1, "over_the_lowest_form_eV": {"r²SCAN": 0.0}}, {"form": "B", "Os": {"height_A": -0.71, "neighbours_A": {"N": [2.05], "Si": [2.42], "Cu": [2.5, 2.52, 2.55, 2.56, 2.58, 2.61, 2.62]}, "next_atom_beyond_those_A": 2.89, "Voronoi_volume_A3": 12.5, "from_the_nearest_Cu_site_A": 0.09, "Bader_charge_e": -0.34, "moment_muB": 0.0}, "Cu_atom_farthest_off_a_site": {"height_A": -1.24, "neighbours_A": {"N": [1.99], "Cu": [2.23, 2.3], "Si": [2.31]}, "next_atom_beyond_those_A": 2.57, "Voronoi_volume_A3": 12.3, "from_the_nearest_Cu_site_A": 1.85}, "Os_to_that_A": 3.05, "host_atoms_well_off_their_sites": 1, "over_the_lowest_form_eV": {"r²SCAN": 0.09}}, {"form": "C", "Os": {"height_A": -2.74, "neighbours_A": {"Cu": [2.46, 2.53, 2.56, 2.57, 2.58, 2.58, 2.58, 2.59, 2.59, 2.59, 2.6, 2.67]}, "next_atom_beyond_those_A": 3.42, "Voronoi_volume_A3": 12.2, "from_the_nearest_Cu_site_A": 0.15, "Bader_charge_e": -0.39, "moment_muB": 0.0}, "Cu_atom_farthest_off_a_site": {"height_A": -1.17, "neighbours_A": {"N": [2.0], "Si": [2.24], "Cu": [2.26, 2.32, 2.5, 2.65], "Os": [2.57]}, "next_atom_beyond_those_A": 2.71, "Voronoi_volume_A3": 12.2, "from_the_nearest_Cu_site_A": 1.87}, "Os_to_that_A": 2.57, "host_atoms_well_off_their_sites": 1, "over_the_lowest_form_eV": {"r²SCAN": 0.22}}], "lowest_form_over_the_lowest_state_of_Os_here_eV": {"r²SCAN": 0.44, "PBEsol": 0.46, "RPBE": 0.26}, "main_hops": [{"hop": 1, "between_forms": ["C", "C"], "atoms_that_move_A": [["Cu", 2.8], ["Os", 2.76], ["Cu", 2.62]], "Os_at_the_top": {"height_A": -2.85, "neighbours_A": {"Cu": [2.37, 2.4, 2.45, 2.46, 2.48, 2.5, 2.69, 2.72, 2.92, 2.96]}, "next_atom_beyond_those_A": 3.17, "Voronoi_volume_A3": 13.1, "Bader_charge_e": -0.31, "moment_muB": 0.35}, "top_over_its_two_ends_eV": {"r²SCAN": [2.26, 2.26]}, "top_over_the_lowest_form_eV": {"r²SCAN": 2.48}}, {"hop": 2, "between_forms": ["B", "C"], "atoms_that_move_A": [["Cu", 2.64], ["Cu", 2.56], ["Cu", 2.51], ["Os", 2.47]], "Os_at_the_top": {"height_A": -1.45, "neighbours_A": {"Si": [2.38], "Cu": [2.46, 2.49, 2.5, 2.53, 2.62, 2.71, 2.84, 2.89, 2.89]}, "next_atom_beyond_those_A": 3.15, "Voronoi_volume_A3": 13.9, "Bader_charge_e": -0.67, "moment_muB": 0.59}, "top_over_its_two_ends_eV": {"r²SCAN": [2.39, 2.26]}, "top_over_the_lowest_form_eV": {"r²SCAN": 2.48}}], "lowest_route_along_[-101]": {"hops_in_a_repeat": 8, "repeat_A": {"[-101]": 7.59, "[1-21]": 0.0}, "highest_hop": 2, "migration_barrier_eV": {"r²SCAN": 2.48, "PBEsol": 2.61, "RPBE": 2.1}}, "lowest_route_along_[1-21]": {"hops_in_a_repeat": 8, "repeat_A": {"[-101]": 3.79, "[1-21]": 6.57}, "highest_hop": 2, "migration_barrier_eV": {"r²SCAN": 2.48, "PBEsol": 2.61, "RPBE": 2.1}}}], "result": {"in the perfect crystal": {"carried_in_r²SCAN_by": "Os in place of Cu, with one Cu vacancy", "activation_energy_eV": {"r²SCAN": 2.69, "PBEsol": 2.78, "RPBE": 2.44}}, "along [-101]": {"carried_in_r²SCAN_by": "Os in place of Cu, with one Cu vacancy", "activation_energy_eV": {"r²SCAN": 2.66, "PBEsol": 2.7, "RPBE": 2.36}}, "along [1-21]": {"carried_in_r²SCAN_by": "Os in place of Cu, with one Cu vacancy", "activation_energy_eV": {"r²SCAN": 2.66, "PBEsol": 2.7, "RPBE": 2.36}}, "segregation_energy_eV_negative_if_bound": {"r²SCAN": -0.4, "PBEsol": -0.39, "RPBE": -0.38}, "easiest_top_over_the_lowest_state_in_the_perfect_crystal_eV": {"r²SCAN": 2.26, "PBEsol": 2.31, "RPBE": 1.98}, "easiest_direction_less_the_perfect_crystal_eV": {"r²SCAN": -0.04, "PBEsol": -0.08, "RPBE": -0.08}, "agreement": "In PBEsol and RPBE the activation energy is lower along the interface. In r²SCAN the difference is within 0.05 eV of zero. They span 0.04 eV, or 50% of the largest.", "with_the_segregation_energy_counted": {"about": "That difference plus the segregation energy is the change in the activation energy of the flux of Os, while it's dilute and in equilibrium with the perfect crystal. A strongly bound one soon fills its sites, and then gains less.", "easiest_direction_less_the_perfect_crystal_eV": {"r²SCAN": -0.44, "PBEsol": -0.47, "RPBE": -0.46}, "agreement": "The methods agree on the sign. In r²SCAN, PBEsol and RPBE that flux has a lower activation energy along the interface. They span 0.03 eV, or 6% of the largest."}, "log10_rates": {"about": "The common logarithm of (kT/h) exp(−E/kT), per second, with that activation energy as E. The prefactor is assumed, and entropies and correlation are left out, so it may be off by a few powers of ten.", "at_100_C": {"easiest direction": {"r²SCAN": -23.0, "PBEsol": -23.6, "RPBE": -19.0, "spread": 4.6}, "perfect crystal": {"r²SCAN": -23.4, "PBEsol": -24.7, "RPBE": -20.1, "spread": 4.6}}, "at_400_C": {"easiest direction": {"r²SCAN": -6.8, "PBEsol": -7.1, "RPBE": -4.5, "spread": 2.6}, "perfect crystal": {"r²SCAN": -7.0, "PBEsol": -7.7, "RPBE": -5.1, "spread": 2.6}}}}, "structures": {"of": "Os in place of Cu, with one Cu vacancy, at the interface, relaxed in r²SCAN", "cell_A": [[7.5849, 0.0, 0.0], [-3.7924, 6.5687, 0.0], [0.0, 0.0, 25.8632]], "interface_at_z_A": 12.93, "symbols": "Si Si Si N N N N Si Si Si N N N N Cu Cu Cu Cu Cu Cu Cu Cu Cu Si Si Si N N N N Si Si Si N N N N Si Si Si N N N N Si Si Si N N N N Si Si Si N N N N Si Si Si N N N N Cu Cu Cu Cu Cu Cu Cu Cu Cu Cu Cu Cu Cu Cu Cu Cu Cu Cu Cu Cu Cu Cu Cu Cu Cu Cu Cu Cu Cu Cu Cu Cu Cu Cu Cu Cu Cu Cu Cu Cu Cu Cu Cu Cu Cu Cu Cu Cu Cu Os", "lowest_form_A": [[0.22, 2.67, 22.4], [1.38, 5.42, 22.4], [-1.58, 5.06, 22.4], [0.01, 4.39, 22.44], [6.22, 1.98, 22.35], [2.78, 4.4, 22.35], [2.4, 0.21, 22.35], [3.6, 3.95, 23.8], [2.38, 1.15, 23.8], [5.42, 1.49, 23.8], [3.8, 2.2, 23.8], [-2.41, 4.61, 23.84], [1.02, 2.18, 23.84], [1.41, 6.37, 23.84], [2.53, 3.04, 25.83], [1.3, 5.21, 25.47], [3.7, 0.68, 25.83], [5.16, 2.87, 25.83], [3.75, 5.14, 25.85], [6.37, 0.77, 25.85], [0.07, 2.86, 25.47], [-1.35, 5.09, 25.47], [1.28, 0.68, 25.85], [0.2, 2.66, 13.6], [1.44, 5.55, 13.58], [-1.6, 5.01, 13.6], [0.05, 4.4, 13.41], [6.13, 2.1, 13.73], [2.78, 4.49, 13.67], [2.4, 0.18, 13.6], [3.58, 3.96, 15.06], [2.37, 1.16, 15.05], [5.3, 1.54, 15.14], [3.73, 2.22, 15.02], [-2.39, 4.6, 15.11], [0.97, 2.17, 15.08], [1.34, 6.4, 15.13], [0.18, 2.68, 16.55], [1.38, 5.42, 16.55], [-1.58, 5.08, 16.55], [-0.0, 4.39, 16.52], [6.17, 1.98, 16.57], [2.79, 4.42, 16.55], [2.37, 0.24, 16.53], [3.59, 3.92, 18.0], [2.4, 1.17, 17.99], [5.36, 1.51, 18.02], [3.78, 2.2, 18.0], [-2.41, 4.62, 18.01], [0.99, 2.18, 18.0], [1.4, 6.36, 18.02], [0.2, 2.67, 19.47], [1.38, 5.42, 19.47], [-1.58, 5.07, 19.47], [-0.0, 4.39, 19.47], [6.2, 1.97, 19.47], [2.79, 4.41, 19.46], [2.38, 0.23, 19.45], [3.6, 3.92, 20.91], [2.4, 1.17, 20.9], [5.38, 1.51, 20.91], [3.79, 2.2, 20.94], [-2.4, 4.62, 20.93], [1.01, 2.19, 20.92], [1.4, 6.36, 20.93], [3.81, 2.19, 1.98], [2.51, 4.41, 1.96], [1.27, 6.56, 1.95], [-1.21, 2.21, 1.96], [-2.5, 4.38, 1.95], [0.01, 0.0, 2.01], [1.28, 2.21, 1.95], [0.02, 4.38, 1.68], [-1.25, 6.52, 1.96], [5.09, 1.46, 4.01], [3.81, 3.66, 4.01], [2.54, 5.84, 4.03], [0.03, 1.47, 4.03], [-1.23, 3.66, 3.98], [-2.5, 5.84, 4.03], [2.55, 1.45, 4.01], [1.27, 3.66, 3.99], [0.02, 5.82, 3.99], [0.03, 2.93, 6.08], [-1.23, 5.11, 6.08], [1.29, 0.73, 6.08], [2.56, 2.92, 6.05], [1.28, 5.11, 6.09], [3.82, 0.73, 6.07], [5.09, 2.93, 6.06], [3.82, 5.11, 6.08], [6.35, 0.73, 6.08], [1.31, 2.19, 8.12], [0.04, 4.38, 8.17], [2.56, -0.0, 8.15], [3.83, 2.2, 8.13], [2.57, 4.37, 8.13], [5.1, 0.01, 8.14], [6.34, 2.19, 8.12], [-2.5, 4.39, 8.14], [0.03, -0.01, 8.14], [2.58, 1.48, 10.18], [1.3, 3.62, 10.19], [0.06, 5.84, 10.2], [5.07, 1.48, 10.23], [3.84, 3.65, 10.21], [2.54, 5.79, 10.18], [0.05, 1.49, 10.14], [-1.23, 3.68, 10.2], [-2.48, 5.85, 10.26], [5.15, 3.08, 12.28], [3.9, 5.12, 12.24], [1.24, 1.0, 12.23], [3.77, 0.69, 12.25], [6.33, 0.75, 12.21]], "top_of_the_easiest_route_A": [[0.22, 2.67, 22.4], [1.38, 5.42, 22.4], [-1.58, 5.06, 22.4], [0.01, 4.39, 22.44], [6.22, 1.98, 22.35], [2.78, 4.4, 22.35], [2.4, 0.21, 22.35], [3.6, 3.95, 23.8], [2.38, 1.15, 23.8], [5.42, 1.49, 23.8], [3.8, 2.2, 23.8], [-2.41, 4.61, 23.84], [1.02, 2.18, 23.84], [1.41, 6.37, 23.84], [2.53, 3.04, 25.83], [1.3, 5.21, 25.47], [3.7, 0.68, 25.83], [5.16, 2.87, 25.83], [3.75, 5.14, 25.85], [6.37, 0.77, 25.85], [0.07, 2.86, 25.47], [-1.35, 5.09, 25.47], [1.28, 0.68, 25.85], [0.22, 2.58, 13.6], [1.31, 5.41, 13.61], [-1.68, 4.96, 13.62], [-0.05, 4.31, 13.54], [6.18, 1.97, 13.62], [2.69, 4.37, 13.64], [2.43, 0.1, 13.6], [3.54, 3.87, 15.07], [2.4, 1.09, 15.03], [5.35, 1.48, 15.06], [3.76, 2.16, 14.97], [-2.46, 4.56, 15.12], [0.99, 2.11, 15.09], [1.35, 6.33, 15.1], [0.18, 2.62, 16.53], [1.36, 5.38, 16.55], [-1.61, 5.03, 16.55], [-0.02, 4.34, 16.51], [6.17, 1.93, 16.53], [2.76, 4.36, 16.55], [2.38, 0.19, 16.53], [3.58, 3.89, 18.0], [2.39, 1.14, 17.98], [5.36, 1.48, 17.99], [3.78, 2.17, 17.98], [-2.43, 4.6, 18.01], [0.99, 2.15, 17.99], [1.39, 6.33, 18.0], [0.19, 2.65, 19.46], [1.38, 5.4, 19.47], [-1.59, 5.05, 19.46], [-0.01, 4.37, 19.46], [6.2, 1.94, 19.44], [2.78, 4.38, 19.46], [2.38, 0.21, 19.45], [3.6, 3.91, 20.91], [2.4, 1.16, 20.9], [5.38, 1.5, 20.9], [3.79, 2.19, 20.93], [-2.41, 4.61, 20.93], [1.0, 2.17, 20.92], [1.4, 6.35, 20.92], [3.83, 2.24, 1.99], [2.53, 4.45, 1.98], [1.29, 6.61, 1.97], [-1.18, 2.26, 1.97], [-2.48, 4.42, 1.95], [0.03, 0.04, 2.02], [1.3, 2.25, 1.97], [0.04, 4.43, 1.68], [-1.23, 6.58, 1.99], [5.13, 1.55, 4.04], [3.85, 3.75, 4.04], [2.57, 5.93, 4.06], [0.06, 1.55, 4.05], [-1.19, 3.75, 3.99], [-2.47, 5.93, 4.05], [2.59, 1.54, 4.04], [1.3, 3.74, 4.01], [0.06, 5.92, 4.02], [0.07, 3.05, 6.11], [-1.2, 5.24, 6.1], [1.36, 0.89, 6.1], [2.6, 3.06, 6.11], [1.32, 5.23, 6.12], [3.88, 0.85, 6.11], [5.14, 3.06, 6.1], [3.86, 5.25, 6.1], [6.39, 0.86, 6.14], [1.37, 2.44, 8.24], [0.03, 4.54, 8.17], [2.65, 0.18, 8.18], [3.9, 2.35, 8.15], [2.61, 4.58, 8.2], [5.15, 0.11, 8.25], [6.42, 2.32, 8.21], [-2.46, 4.56, 8.16], [0.18, 0.23, 8.13], [2.66, 1.62, 10.22], [-0.02, 6.56, 11.83], [5.11, 1.56, 10.22], [3.8, 3.79, 10.21], [2.99, 6.25, 10.18], [0.23, 1.97, 10.42], [-1.27, 3.82, 10.22], [-2.21, 5.99, 10.28], [2.24, 3.08, 12.13], [6.16, 0.56, 12.25], [5.13, 2.99, 12.23], [3.92, 5.11, 12.23], [1.22, 0.85, 12.25], [1.14, 4.68, 10.4]]}, "notes_on_the_results": {"doubts": ["For Os as an interstitial, or on a site beside an interstitial Cu atom, at the interface: its highest hop along [-101] moves 4 atoms at once, by 10.2 Å in all, in a cell only 7.6 Å wide, so its barrier may depend on that width.", "For Os as an interstitial, or on a site beside an interstitial Cu atom, at the interface: its highest hop along [1-21] moves 4 atoms at once, by 10.2 Å in all, in a cell only 7.6 Å wide, so its barrier may depend on that width."]}, "run_times": ["search for forms and paths on the learned potential PET-MAD, 34 runs (107 to 117 atoms): 2 to 4,019 s each on 8 vCPUs (AMD EPYC, AMD EPYC 9755, Intel Xeon).", "search for forms and paths on the learned potential PET-MAD, 3 runs (115 to 117 atoms): 50 to 2,380 s each on 16 vCPUs (AMD EPYC, AMD EPYC 9755, Intel Xeon).", "force constants on the learned potential PET-MAD, from which DFT's optimiser starts, 27 runs (115 to 117 atoms): 41 to 143 s each on 8 vCPUs (AMD EPYC, AMD EPYC 9755, Intel Xeon).", "r²SCAN relaxations of forms, paths and saddles in the DFT code, 39 runs (115 to 117 atoms): 17 to 263 s each on one H100.", "r²SCAN single point, with a search for lower electronic states, in the DFT code, 17 runs (107 to 117 atoms): 27 to 83 s each on one H100.", "PBEsol stresses of the perfect crystal, for its lattice, in the DFT code (1 atoms): 4 s on 16 vCPUs (AMD EPYC).", "PBEsol single point, with a search for lower electronic states, in the DFT code, 11 runs (107 to 117 atoms): 20 to 31 s each on one H100.", "RPBE stresses of the perfect crystal, for its lattice, in the DFT code (1 atoms): 5 s on 16 vCPUs (AMD EPYC).", "RPBE single point, with a search for lower electronic states, in the DFT code, 11 runs (107 to 117 atoms): 21 to 34 s each on one H100.", "PBEsol single point, with a search for lower electronic states, in the DFT code (116 atoms): 24 s on one H200.", "RPBE single point, with a search for lower electronic states, in the DFT code (116 atoms): 19 s on one H200.", "r²SCAN relaxations of forms, paths and saddles in the DFT code, 6 runs (107 to 108 atoms): 383 to 1,755 s each on 16 vCPUs (Intel Xeon 6975P-C, Intel Xeon Platinum 8488C).", "r²SCAN single point, with a search for lower electronic states, in the DFT code (108 atoms): 441 s on 16 vCPUs (AMD EPYC)."]}